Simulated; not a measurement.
{"material": "amorphous Ba₀.₅P₀.₅O₁.₅N₀.₁₇ on GaN", "family": "amorphous insulators on GaN and silicon carbide", "design": {"channel": "GaN", "host": "Ba", "guest": "P", "share": 0.5, "nitrogen": 0.1}, "what": "one cell of amorphous Ba₀.₅P₀.₅O₁.₅N₀.₁₇", "formula": "Ba19N7O56P19", "method": "Quenched from the melt with the learned potential PET-MAD, which also gave the vibrations, and relaxed with its cell in r²SCAN (our DFT code). The gap with vibrations is from one snapshot, so its difference from the gap at rest is noisy. A gap is at Γ. It passes over one filled level for every 20 anions, and up to as many empty ones that are spread over fewer than ten atoms. The optical permittivity is from r²SCAN in VASP.", "check_against_measurements": {"summary": "Barriers for holes were compared with 18 photoemission values from three groups, mostly of simple oxides on GaN. A change of insulator within one group's values was 0.63 eV off, against 1.03 eV for predicting no change, but among the metal oxides alone it was hardly better than predicting no change. Barriers for electrons failed the same check (1.6 eV off, no better than no change), and oxynitrides, the interface's own dipole and the other properties are unchecked.", "properties": {"barrier for holes": {"bar": "missed, with an error in a change of 0.63 eV, where 0.5 was allowed and predicting no change gives 1.03", "least_change_taken_as_resolved": "0.65 eV"}}, "failed": {"barrier for electrons": "an error in a change of 1.63 eV, against a bar of 0.50 and 1.60 for predicting no change"}}, "known_limit": "Against 12 measured cases on GaN and SiC, ten of this method's conduction edges were within about 0.8 eV, as often high as low. MgO's was about 3 eV too low, and that of an oxide of Al and Ti 1.5 eV too high. So a change in the barrier for electrons between insulators was no better than predicting none.", "caveats": ["By our own rule, a cell is partly crystallised if its cations' strongest Bragg peak is over half a perfect crystal's. Glassy ones have 0.15 to 0.4 of it, and some lie between.", "The hybrid's gaps of these glasses can miss those of real films by about 2 eV either way. Silica's is 9.9 eV against a measured 8.9 (Afanas'ev and Stesmans, 2000), and MgO's barriers on GaN are 2.3 eV for holes and 0.1 for electrons, against a measured 1.2 and 2.8 (Supardan and colleagues, 2019)."], "quench_ps": 14.1, "partly_crystallised": false, "density_g_cm3": 3.909, "optical_permittivity_zz": 2.652, "gap_ev": {"r2scan": 4.048, "hse06": 4.944, "dielectric_dependent_pbe0": 6.786, "dielectric_dependent_pbe0_with_vibrations": 6.916}, "cations": {"Ba": {"anions_around": 7.211, "median_bond_angstrom": 2.786}, "P": {"anions_around": 4.0, "median_bond_angstrom": 1.545}}, "largest_force_left_ev_angstrom": 0.05, "structure_from_learned_potential": {"lattice_angstrom": [[12.217, 0.0, 0.0], [0.0, 12.217, 0.0], [0.0, 0.0, 12.217]], "sites_fractional": [["Ba", 0.1148, 0.9857, 0.3804], ["Ba", 0.8094, 0.9787, 0.5523], ["O", 0.3593, 0.7905, 0.7902], ["P", 0.9492, 0.8541, 0.7509], ["P", 0.1482, 0.2691, 0.3254], ["O", 0.586, 0.436, 0.8105], ["O", 0.9822, 0.9505, 0.6792], ["P", 0.8653, 0.3901, 0.0102], ["O", 0.2302, 0.2875, 0.9435], ["O", 0.8881, 0.9655, 0.2923], ["Ba", 0.8103, 0.5689, 0.2529], ["N", 0.1788, 0.3977, 0.2857], ["O", 0.9706, 0.3274, 0.9735], ["P", 0.5564, 0.3334, 0.9009], ["P", 0.3366, 0.2349, 0.9002], ["Ba", 0.0222, 0.8042, 0.0711], ["P", 0.6701, 0.3142, 0.1117], ["O", 0.758, 0.9656, 0.9804], ["O", 0.4454, 0.9558, 0.8816], ["O", 0.2473, 0.1993, 0.347], ["Ba", 0.4122, 0.1382, 0.2066], ["O", 0.615, 0.2053, 0.1358], ["O", 0.2329, 0.7887, 0.1376], ["O", 0.5178, 0.6855, 0.1487], ["O", 0.7105, 0.1222, 0.3721], ["P", 0.0505, 0.6687, 0.8474], ["O", 0.0138, 0.8015, 0.2897], ["N", 0.4308, 0.3281, 0.9074], ["Ba", 0.0157, 0.6825, 0.5615], ["O", 0.6645, 0.3925, 0.2105], ["P", 0.4722, 0.8374, 0.8123], ["P", 0.3465, 0.003, 0.9614], ["N", 0.0538, 0.7778, 0.7694], ["P", 0.5938, 0.41, 0.6823], ["P", 0.5944, 0.0956, 0.4133], ["O", 0.6048, 0.6058, 0.3215], ["O", 0.7192, 0.3671, 0.6567], ["O", 0.8504, 0.7942, 0.7019], ["N", 0.3657, 0.9412, 0.0769], ["P", 0.3088, 0.4458, 0.2429], ["P", 0.895, 0.8403, 0.3109], ["O", 0.8072, 0.4322, 0.9065], ["O", 0.2917, 0.5094, 0.1378], ["O", 0.5451, 0.008, 0.3349], ["Ba", 0.5372, 0.4052, 0.3889], ["O", 0.8175, 0.7856, 0.2256], ["O", 0.2358, 0.979, 0.9096], ["O", 0.7498, 0.4437, 0.4583], ["O", 0.5327, 0.8784, 0.7117], ["O", 0.3253, 0.1936, 0.7825], ["Ba", 0.6997, 0.986, 0.1759], ["O", 0.605, 0.045, 0.5289], ["Ba", 0.8602, 0.2563, 0.7914], ["P", 0.0758, 0.4944, 0.3091], ["O", 0.8985, 0.486, 0.0835], ["O", 0.3531, 0.5203, 0.3342], ["Ba", 0.3191, 0.2273, 0.5695], ["O", 0.1431, 0.6783, 0.936], ["N", 0.369, 0.1312, 0.9806], ["Ba", 0.751, 0.6344, 0.8237], ["O", 0.5186, 0.1964, 0.4132], ["O", 0.9479, 0.1353, 0.4683], ["O", 0.5397, 0.7641, 0.887], ["O", 0.8277, 0.5496, 0.6224], ["O", 0.0648, 0.5653, 0.7813], ["O", 0.9675, 0.4338, 0.3143], ["O", 0.9897, 0.269, 0.6225], ["Ba", 0.095, 0.1447, 0.0223], ["P", 0.5198, 0.6748, 0.2689], ["Ba", 0.3577, 0.6861, 0.992], ["P", 0.265, 0.9102, 0.1576], ["O", 0.1017, 0.5501, 0.4175], ["O", 0.1293, 0.1241, 0.5627], ["O", 0.0815, 0.5739, 0.2139], ["O", 0.3651, 0.0444, 0.5977], ["N", 0.6119, 0.5193, 0.6108], ["O", 0.1586, 0.9788, 0.1413], ["O", 0.9416, 0.6708, 0.9136], ["O", 0.3819, 0.3466, 0.233], ["O", 0.0681, 0.2175, 0.2457], ["Ba", 0.2063, 0.9406, 0.6942], ["Ba", 0.5315, 0.0944, 0.7308], ["Ba", 0.2278, 0.71, 0.3395], ["P", 0.7376, 0.4809, 0.5757], ["O", 0.8639, 0.8098, 0.4294], ["O", 0.9143, 0.0928, 0.9275], ["O", 0.1808, 0.828, 0.503], ["O", 0.4484, 0.7409, 0.3399], ["N", 0.7938, 0.2974, 0.0745], ["O", 0.6275, 0.2421, 0.859], ["Ba", 0.1206, 0.4713, 0.007], ["Ba", 0.8586, 0.2551, 0.3079], ["O", 0.9123, 0.8993, 0.8694], ["Ba", 0.4346, 0.8913, 0.5031], ["O", 0.5108, 0.3281, 0.6457], ["P", 0.8321, 0.0059, 0.8904], ["P", 0.0343, 0.1986, 0.5332], ["O", 0.6028, 0.3799, 0.0139], ["O", 0.3008, 0.9274, 0.2773], ["O", 0.7775, 0.0393, 0.7831], ["O", 0.0877, 0.2866, 0.4417]]}, "structure_after_r2scan": {"lattice_angstrom": [[12.445, 0.302, 0.046], [0.302, 12.184, 0.423], [0.046, 0.423, 11.765]], "sites_fractional": [["Ba", 0.0916, 0.0108, 0.3622], ["Ba", 0.8432, 0.9869, 0.5449], ["O", 0.3984, 0.7651, 0.7711], ["P", 0.9671, 0.861, 0.7729], ["P", 0.1574, 0.2848, 0.3516], ["O", 0.5683, 0.4415, 0.7923], ["O", 0.0117, 0.9698, 0.7305], ["P", 0.8606, 0.3756, 0.0222], ["O", 0.2667, 0.2335, 0.0059], ["O", 0.8737, 0.9762, 0.3141], ["Ba", 0.774, 0.5989, 0.2411], ["N", 0.1933, 0.4131, 0.3095], ["O", 0.9602, 0.3111, 0.9748], ["P", 0.5483, 0.3373, 0.89], ["P", 0.3442, 0.2282, 0.9019], ["Ba", 0.0193, 0.7959, 0.0687], ["P", 0.658, 0.3262, 0.1058], ["O", 0.7114, 0.9774, 0.9432], ["O", 0.4683, 0.9151, 0.8839], ["O", 0.2499, 0.201, 0.3604], ["Ba", 0.401, 0.1352, 0.1969], ["O", 0.5903, 0.2299, 0.1429], ["O", 0.222, 0.8056, 0.1124], ["O", 0.4229, 0.6875, 0.1887], ["O", 0.7017, 0.1754, 0.3735], ["P", 0.0364, 0.6464, 0.8598], ["O", 0.0062, 0.8199, 0.2875], ["N", 0.4259, 0.3278, 0.9034], ["Ba", 0.9923, 0.6772, 0.5525], ["O", 0.6644, 0.4124, 0.1931], ["P", 0.5018, 0.801, 0.8213], ["P", 0.3689, 0.995, 0.9288], ["N", 0.0601, 0.7769, 0.8201], ["P", 0.5812, 0.4176, 0.6622], ["P", 0.6084, 0.1, 0.4083], ["O", 0.5692, 0.5877, 0.3114], ["O", 0.7109, 0.3826, 0.6434], ["O", 0.8885, 0.8149, 0.6905], ["N", 0.3533, 0.9619, 0.0608], ["P", 0.3172, 0.4463, 0.2524], ["P", 0.8854, 0.8493, 0.3036], ["O", 0.8072, 0.4458, 0.923], ["O", 0.298, 0.498, 0.135], ["O", 0.5886, 0.0173, 0.3181], ["Ba", 0.5573, 0.3736, 0.3841], ["O", 0.8253, 0.8181, 0.1964], ["O", 0.2681, 0.98, 0.8608], ["O", 0.7523, 0.4707, 0.4424], ["O", 0.5878, 0.8364, 0.7343], ["O", 0.2754, 0.2354, 0.7939], ["Ba", 0.7321, 0.0507, 0.1474], ["O", 0.6393, 0.0347, 0.5229], ["Ba", 0.8408, 0.2678, 0.795], ["P", 0.0916, 0.5205, 0.3252], ["O", 0.8958, 0.4427, 0.1203], ["O", 0.3696, 0.5313, 0.3316], ["Ba", 0.3404, 0.188, 0.5789], ["O", 0.1372, 0.6038, 0.9283], ["N", 0.4196, 0.1132, 0.9094], ["Ba", 0.7581, 0.6485, 0.827], ["O", 0.5039, 0.1707, 0.4223], ["O", 0.9591, 0.1646, 0.4909], ["O", 0.5484, 0.718, 0.9119], ["O", 0.7934, 0.5765, 0.6146], ["O", 0.0112, 0.582, 0.7589], ["O", 0.9829, 0.472, 0.3438], ["O", 0.0217, 0.2454, 0.671], ["Ba", 0.1036, 0.1243, 0.8897], ["P", 0.4566, 0.6389, 0.3034], ["Ba", 0.3406, 0.6676, 0.992], ["P", 0.2418, 0.9296, 0.1212], ["O", 0.1305, 0.5734, 0.4286], ["O", 0.1422, 0.1064, 0.571], ["O", 0.099, 0.5922, 0.2149], ["O", 0.3999, 0.9971, 0.609], ["N", 0.59, 0.5278, 0.5805], ["O", 0.1378, 0.993, 0.078], ["O", 0.9384, 0.65, 0.9427], ["O", 0.3884, 0.3439, 0.2614], ["O", 0.0699, 0.2546, 0.273], ["Ba", 0.2262, 0.892, 0.6699], ["Ba", 0.572, 0.0628, 0.7475], ["Ba", 0.2209, 0.745, 0.3378], ["P", 0.7194, 0.5029, 0.5603], ["O", 0.841, 0.7888, 0.4117], ["O", 0.8847, 0.0799, 0.941], ["O", 0.1257, 0.8419, 0.4966], ["O", 0.4259, 0.7094, 0.4004], ["N", 0.7769, 0.2819, 0.0712], ["O", 0.625, 0.2468, 0.8532], ["Ba", 0.1168, 0.421, 0.056], ["Ba", 0.8667, 0.3024, 0.318], ["O", 0.8847, 0.8881, 0.8796], ["Ba", 0.512, 0.8602, 0.5194], ["O", 0.5121, 0.3287, 0.6292], ["P", 0.8139, 0.0043, 0.8804], ["P", 0.0544, 0.1973, 0.5612], ["O", 0.5962, 0.3922, 0.9968], ["O", 0.259, 0.9522, 0.2478], ["O", 0.7908, 0.0502, 0.7576], ["O", 0.1094, 0.2972, 0.4785]]}, "run_times": ["r²SCAN and HSE06 on the channel's crystal in our DFT code (4 atoms): 11 s on 16 vCPUs (Intel Xeon).", "melt, quench and vibrations of the glass with PET-MAD, 6 runs (101 atoms): 1,425 to 1,992 s each on 4 vCPUs (AMD EPYC).", "r²SCAN relaxation of the glass in our DFT code, 4 runs (101 atoms): 252 to 942 s each on 16 vCPUs (Intel Xeon).", "levels of the glass in our DFT code, once with HSE06 and twice with dielectric-dependent PBE0, 4 runs (101 atoms): 474 to 612 s each on 16 vCPUs (Intel Xeon).", "r²SCAN relaxation of the glass in our DFT code, with no result, 2 runs: 806 to 1,921 s each on 16 vCPUs (Intel Xeon).", "melt and quench of the insulator on the channel with PET-MAD, 10 runs (283 atoms): 551 to 1,664 s each on 16 vCPUs (AMD EPYC, Intel Xeon).", "r²SCAN relaxation of the stack in our DFT code, 10 runs (373 atoms): 725 to 2,086 s each on 16 vCPUs (Intel Xeon)."]}